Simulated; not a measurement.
{"property": "how strain changes a hop's barrier", "host": "germanium", "formula": "Ge", "defect": "an interstitial H", "symbol": "H_i", "method": "Plane-wave PAW DFT, in a supercell of 256 sites with one k-point away from Γ, Gaussian smearing of 0.01 eV and no symmetry, at 0 K and without vibrations, dispersion or spin–orbit coupling. The starts are the lowest form and the highest saddle of the lowest path for long-range travel that a search with elastic bands had found in r²SCAN, without strain and with an older build. r²SCAN relaxed the atoms to 0.005 eV/Å without strain, and to 0.01 at each strain of the series. The saddle, to twice those forces, came from a minimum-mode search that tested its curvature and order once but not its ends, and was mostly followed by relaxations across that mode and our own Newton steps along it. HSE06 and PBEsol each moved the atoms again, without strain. Each method has its own lattice and elastic constants, and its cutoff's middle is 570 eV in r²SCAN, 510 eV in HSE06 and 510 eV in PBEsol. Each relaxed cell was searched for lower electronic states. A strained one starts from the unstrained structure and magnetic order, so another form may come lower under strain. Dipoles come from the stress less the perfect supercell's, averaged over the defect's own symmetry. Charged formation energies have Kumagai and Oba's correction, with r²SCAN's static permittivity and its slope in the strain. Their dipoles take the band edge's own slope, in place of the program's estimated offset. A barrier is a plain difference of energies.", "known_error": "This kind missed its check against measurements. The main methods missed five measured migration volumes, all small, by 93% of their mean size on average. Only one was in a host with a gap, germanium, where r²SCAN has the right sign but over twice the size. No saddle's anisotropy was checked. A migration volume can depend on the supercell's size, mostly in oxides and Ge. In r²SCAN a larger supercell changed 13 of 77 migration volumes by over 10% and 0.5 Å³, with a median of 19% among those. Ten of them were among the 32 in oxides, and two among the five in Ge.", "definitions": "Strain and stress are positive in tension. The conventional cell's a lies along x and its b in the plane of x and y, and tensors are listed as xx, yy, zz, yz, xz and xy. The elastic dipole is minus the formation energy's slope in the strain, with the atoms' chemical potentials fixed. The relaxation volume is that energy's slope in the pressure, where 1 Å³ is 6.24 meV/GPa. It's the crystal's change of volume at a fixed number of sites. An atom's listed neighbours are only its nearest, and may leave out bonds that are over about a tenth longer. A charged defect's values depend on where its electrons go, and have the Fermi level tied to the valence band's top unless they name the conduction band. Where a strain splits either edge, dipoles and slopes take its mean. Germanium's gap and conduction edge are taken at L, as in the real crystal, though a method can put Γ lower. The barrier is the saddle's energy over the lowest form's, which needn't lie beside it, and leaves out the defect's formation. The migration dipole is the saddle's less the mean over the lowest form's orientations, and a positive migration volume means that pressure raises the barrier. Under biaxial strain the crystal is a film on the named plane with a free face, and under uniaxial stress a bar along the named direction with free sides, both by linear elasticity. Slopes are for the printed orientation under each equivalent plane or direction. The series takes at each sign the one that lowers the energy most, as if the defect could turn, and does so for the form and the saddle separately, so it gives the easiest copy of this hop, which needn't be enough for long-range travel. The barrier's slopes hold only while a strain splits the lowest form's orientations by less than kT.", "notes": ["In this host relaxation volumes, and the slopes that follow from them, depend on the supercell's size. In r²SCAN a larger supercell changed 9 of 13 tested states' relaxation volumes in this host by 12 to 36%.", "This charge needn't be the stable one at a given Fermi level."], "host_crystal": {"space_group": "Fd-3m", "a_b_c_Å": {"r²SCAN": [5.676, 5.676, 5.676], "HSE06": [5.686, 5.686, 5.686], "PBEsol": [5.676, 5.676, 5.676]}, "volume_per_atom_Å3": {"r²SCAN": 22.86, "HSE06": 22.98, "PBEsol": 22.85}, "bulk_modulus_GPa": {"r²SCAN": 72, "HSE06": 72, "PBEsol": 68}, "elastic_constants_in_r²SCAN_GPa": {"C11": 127, "C12": 44, "C44": 68}, "band_gap_eV": {"r²SCAN": 0.43, "HSE06": 0.74, "PBEsol": 0.09}, "gap_under_pressure_meV_per_GPa": {"r²SCAN": 46.5, "HSE06": 51.2, "PBEsol": 44.2}}, "lowest_form": {"charge": 1, "net_spin_μB": 0, "structure_in_r²SCAN": {"point_group_within_0.04_Å": "-3m", "in_words": "One H lies between the sites, with 2 Ge at 1.66 Å. The host's other largest moves are Ge by 0.43 Å and Ge by 0.43 Å.", "nearest_atoms_Å": ["H 0.00 0.00 0.00", "Ge 0.96 0.96 0.96", "Ge -0.96 -0.96 -0.96"]}, "Bader_charges_and_volumes_in_r²SCAN": "H -0.40 e and 7.6 Å³", "elastic_dipole_eV": {"r²SCAN": [5.7, 5.7, 5.7, 1.4, 1.4, 1.4], "HSE06": [5.6, 5.6, 5.6, 1.4, 1.4, 1.4], "PBEsol": [5.5, 5.5, 5.5, 1.2, 1.2, 1.2]}, "relaxation_volume_Å3": {"r²SCAN": 12.8, "HSE06": 12.5, "PBEsol": 13.0}, "relaxation_volume_with_the_Fermi_level_at_the_conduction_band_Å3": {"r²SCAN": 20.2, "HSE06": 20.7, "PBEsol": 20.1}}, "saddle": {"charge": 1, "net_spin_μB": 0, "structure_in_r²SCAN": {"point_group_within_0.04_Å": "mm2", "in_words": "One H lies between the sites, with 1 Ge at 1.62 Å.", "nearest_atoms_Å": ["H 0.00 0.00 0.00", "Ge 0.00 1.62 0.00"]}, "Bader_charges_and_volumes_in_r²SCAN": "H -0.27 e and 6.3 Å³", "elastic_dipole_eV": {"r²SCAN": [3.8, 2.7, 3.8, 0.0, -0.6, 0.0], "HSE06": [3.6, 2.7, 3.6, 0.0, -0.7, 0.0], "PBEsol": [3.6, 2.5, 3.6, 0.0, -0.6, 0.0]}, "relaxation_volume_Å3": {"r²SCAN": 7.7, "HSE06": 7.3, "PBEsol": 7.5}, "relaxation_volume_with_the_Fermi_level_at_the_conduction_band_Å3": {"r²SCAN": 15.1, "HSE06": 15.5, "PBEsol": 14.6}}, "hop": {"largest_moves_between_its_ends": "H by (1.4, 0.0, 1.4) Å", "barrier_eV": {"r²SCAN": 0.59, "HSE06": 0.61, "PBEsol": 0.45}, "migration_dipole_eV": {"r²SCAN": [-1.9, -3.0, -1.9, 0.0, -0.6, 0.0], "HSE06": [-2.1, -2.9, -2.1, 0.0, -0.7, 0.0], "PBEsol": [-1.9, -3.0, -1.9, 0.0, -0.6, 0.0]}, "migration_volume_Å3": {"r²SCAN": -5.1, "HSE06": -5.2, "PBEsol": -5.4}, "slopes_of_the_barrier": {"meV_per_%_of_biaxial_strain": {"(0 0 1), (1 0 0)": {"r²SCAN": 36, "HSE06": 36, "PBEsol": 34}, "(0 1 0)": {"r²SCAN": 18, "HSE06": 21, "PBEsol": 13}}, "meV_per_%_of_strain_under_uniaxial_stress": {"[1 1 0], [1 -1 0], [0 1 1], [0 1 -1]": {"r²SCAN": 18, "HSE06": 17, "PBEsol": 16}, "[1 0 -1]": {"r²SCAN": 2, "HSE06": 3, "PBEsol": 0}, "[1 0 1]": {"r²SCAN": 15, "HSE06": 18, "PBEsol": 13}}}, "classical_rates_with_an_assumed_prefactor_of_1e13_per_s": {"at_400_°C": {"log10_of_hops_per_s": {"r²SCAN": 8.5, "HSE06": 8.5, "PBEsol": 9.7}, "factor_at_1_GPa_of_pressure": {"r²SCAN": 1.7, "HSE06": 1.8, "PBEsol": 1.8}, "range_of_the_methods_in_decades": 1.2}}}, "agreement_of_the_methods": "Each of the defect's volumes and slopes has 3 methods. Of the 9 that aren't close to zero, they agree on every sign, and their range is a median 6% of the largest size.", "series_in_r²SCAN": {"hydrostatic_pressure": {"volume_change_%": [-1.5, 0.0, 1.5], "pressure_GPa": [1.12, 0.0, -1.04], "lowest_form": {"mean_distance_from_H_to_its_2_nearest_Ge_Å": [1.65, 1.657, 1.664]}, "saddle": {"mean_distance_from_H_to_its_1_nearest_Ge_Å": [1.625, 1.625, 1.626]}, "barrier_eV": [0.559, 0.595, 0.628]}, "biaxial_strain_on_(0 0 1)_unless_another_is_named": {"strain_%": [-2.0, -1.0, 0.0, 1.0, 2.0], "stress_GPa": [-3.03, -1.46, 0.0, 1.35, 2.51], "volume_change_per_unit_strain": 1.3, "lowest_form": {"mean_distance_from_H_to_its_2_nearest_Ge_Å": [1.645, 1.651, 1.657, 1.663, 1.669]}, "saddle": {"plane": ["(0 0 1)", "(0 0 1)", null, "(0 1 0)", "(0 1 0)"], "mean_distance_from_H_to_its_1_nearest_Ge_Å": [1.62, 1.623, 1.625, 1.62, 1.617]}, "barrier_eV": [0.518, 0.558, 0.595, 0.611, 0.625]}, "uniaxial_stress_along_[1 1 0]_unless_another_is_named": {"strain_%": [-1.0, 0.0, 1.0], "stress_GPa": [-1.41, 0.0, 1.33], "volume_change_per_unit_strain": 0.64, "lowest_form": {"direction": ["[1 -1 0]", null, "[1 1 0]"], "mean_distance_from_H_to_its_2_nearest_Ge_Å": [1.657, 1.657, 1.663]}, "saddle": {"direction": ["[1 1 0]", null, "[1 0 -1]"], "mean_distance_from_H_to_its_1_nearest_Ge_Å": [1.623, 1.625, 1.626]}, "barrier_eV": [0.59, 0.595, 0.612]}}, "run_times": ["r²SCAN relaxation and search for lower states of the perfect supercell, in the DFT code (256 atoms): 295 s on 32 vCPUs (AMD EPYC).", "r²SCAN relaxation and search for lower states, in the DFT code (257 atoms): 307 s on 32 vCPUs (AMD EPYC).", "r²SCAN relaxations and searches for lower states under strain of the perfect supercell, in the DFT code, 6 runs (256 atoms): 535 to 1,111 s each on 32 vCPUs (AMD EPYC).", "r²SCAN relaxations and searches for lower states under strain, in the DFT code (257 atoms): 3,344 s on 32 vCPUs (Intel Xeon).", "r²SCAN saddle search and search for lower states, in the DFT code (257 atoms): 1,509 s on 32 vCPUs (AMD EPYC).", "r²SCAN saddle searches and searches for lower states under strain, in the DFT code (257 atoms): 2,606 s on 32 vCPUs (AMD EPYC).", "HSE06 relaxation and search for lower states of the perfect supercell, in the DFT code (256 atoms): 115 s on one H200.", "HSE06 relaxation and search for lower states, in the DFT code (257 atoms): 114 s on one H200.", "HSE06 saddle search and search for lower states, in the DFT code (257 atoms): 129 s on one H100.", "PBEsol relaxation and search for lower states of the perfect supercell, in the DFT code (256 atoms): 196 s on 32 vCPUs (AMD EPYC).", "PBEsol relaxation and search for lower states, in the DFT code (257 atoms): 220 s on 32 vCPUs (AMD EPYC).", "PBEsol saddle search and search for lower states, in the DFT code (257 atoms): 239 s on 32 vCPUs (AMD EPYC)."]}